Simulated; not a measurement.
{"formula": "BiOBr", "space_group": "P4/nmm", "property": "an insulator's quasiparticle gap, as photoemission measures it", "method": {"name": "G₀W₀, starting from the crystal as relaxed in r²SCAN+rVV10", "program": "dft", "settings": {"start": "r²SCAN"}, "as_run": ["G₀W₀ from r²SCAN, by the DFT code, on the structure that r²SCAN+rVV10 relaxed in the DFT code, with the screening's full dependence on frequency and without spin–orbit coupling or phonons."], "by_quantity": ["band gap, least direct gap: G₀W₀ from r²SCAN"], "in_general": "One step of many-body perturbation theory corrects a starting functional's band edges for screened exchange and correlation. Excitons, phonons and spin–orbit coupling, which usually lower absorption edges, are left out. Started from r²SCAN it averaged 0.1 eV above 24 simple solids' measured gaps, and started from HSE06 0.3, scattering by 0.2. From r²SCAN, shallow filled d levels left gaps too narrow, by 1.4 eV in CuCl and 0.5 in ZnO, probably partly because our basis is incomplete. The DFT code calculates the quasiparticle levels. Our own scripts extrapolate them in plane waves and k-points, interpolate the corrections onto the crystal's denser bands, and for heavy atoms may estimate spin–orbit coupling from its effect in r²SCAN."}, "notes": ["G₀W₀ from r²SCAN, by the DFT code, on the structure that r²SCAN+rVV10 relaxed in the DFT code, with the screening's full dependence on frequency and without spin–orbit coupling or phonons."], "caution": "Some of these results are doubtful; see the notes after them.", "values": {"band_gap_by_G₀W₀_from_r²SCAN_in_eV": 3.53, "least_direct_gap_by_G₀W₀_from_r²SCAN_in_eV": 3.91, "excess_of_the_least_direct_gap_over_the_band_gap_by_G₀W₀_from_r²SCAN_in_eV": 0.37}, "structure": {"origin_choice": 2, "cell": {"a": 3.919, "c": 8.161}, "sites": [["Bi", "2c", 0.25, 0.25, 0.1525], ["O", "2a", 0.75, 0.25, 0], ["Br", "2c", 0.25, 0.25, 0.6576]], "relaxed_in": "r²SCAN+rVV10", "starting_structure": "a measured one from the Crystallography Open Database"}, "notes_on_the_results": {"notes": ["Band gap by G₀W₀: 3.53 eV, indirect, from a point near k = (0.4, 0, 0.5) to Z. The least direct gap is 3.91 eV, at Z. Here k is in the reciprocal axes of the conventional cell.", "In r²SCAN without rVV10, G₀W₀'s two edge states lie 2.57 eV apart. With bare exact exchange in place of r²SCAN's exchange and correlation they would lie 9.0 eV apart, so screening takes back 5.5 eV. The quasiparticles' weights Z are 0.78 at the top and 0.82 at the bottom.", "Convergence: 64 k-points, with the screening and the empty bands cut off at 100 eV, give an unconverged 3.15 eV. Extrapolating the mesh, from 16 and 64 points, changes that by −0.01 eV. Extrapolating the basis, by runs with harder PAW files and cutoffs of up to 260 eV on a coarser mesh, and by a remainder that is fitted to higher cutoffs in small cells, changes it by +0.39 eV. An edge lies between the mesh's points, where the correction is interpolated. The numerical error is about ±0.10 eV, mostly from the basis.", "Spin–orbit coupling narrows r²SCAN's gap by 0.35 eV, and with its effect on each edge G₀W₀ would give about 3.19 eV."], "on_the_method": {"caveats": ["An edge lies between the mesh's points, where the correction is interpolated. The numerical error is about ±0.10 eV, mostly from the basis."], "uncertainty_of_the_calculation": {"band gap": "0.1 eV"}}}, "run_times": {"this_calculation": ["G₀W₀@r²SCAN quasiparticle energies with their ground state, 6 runs (6 atoms): from 6 s (4 k-points, 313 bands, 100 eV screening cutoff) to 2.2 min (64 k-points, 313 bands, 100 eV screening cutoff) on 4 vCPUs (AMD EPYC), summing to 5.6 min.", "r²SCAN+rVV10 single point with band energies, 2 runs (6 atoms, 64 k-points): 3 s (bands at 2 k-points) and 5 s (bands at 6 k-points) on 4 vCPUs (AMD EPYC).", "r²SCAN single point, 2 runs (6 atoms): 2 s (64 k-points) and 4 s (294 k-points) on 4 vCPUs (AMD EPYC).", "r²SCAN single point with band energies, 3 runs (6 atoms, 64 k-points): from 3 s (bands at 2 k-points) to 6 s (bands at 71 k-points) on 4 vCPUs (AMD EPYC), summing to 13 s.", "r²SCAN+SOC single point with band energies (6 atoms, 64 k-points, with a search for the band edges over many further k-points): 20 s on 16 vCPUs (AMD EPYC).", "Together these used 29 vCPU-minutes."]}}